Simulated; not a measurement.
{"formula": "HfGeO4", "space_group": "I4_1/a", "property": "the elastic constants, and the bulk, shear and Young's moduli", "method": {"name": "small strains, starting from the crystal as relaxed in rev-vdW-DF2", "program": "VASP 6.6.1", "run_in": "rev-vdW-DF2", "as_run": ["VASP strained the relaxed crystal, in rev-vdW-DF2."], "in_general": "The cell is strained slightly along each independent direction, its atoms are relaxed, and the elastic constants are read from the stresses, in the ground state's own method and magnetic order. The moduli are Hill's means for a dense polycrystal at 0 K. They say how a perfect crystal gives at first, and nothing of when it yields or breaks. Our DFT code, VASP or ABINIT gives the forces and stresses, and our own scripts fit the constants to them. Outside our DFT code they also relax the atoms, and they correct VASP's stress for its cutoff."}, "notes": ["VASP strained the relaxed crystal, in rev-vdW-DF2."], "structure": {"origin_choice": 2, "cell": {"a": 4.875, "c": 10.539}, "sites": [["Hf", "4a", 0, 0.25, 0.125], ["Ge", "4b", 0, 0.25, 0.625], ["O", "16f", 0.1736, 0.0192, 0.2925]], "relaxed_in": "rev-vdW-DF2", "starting_structure": "a measured one from the Crystallography Open Database"}, "values": {"bulk_modulus_in_GPa": 227, "shear_modulus_in_GPa": 97, "Young's_modulus_in_GPa": 256}, "notes_on_the_results": {"notes": ["Elastic constants in GPa (atoms relaxed under strains of about 1%, x along a and y in the plane of a and b): C₁₁ = 418, C₁₂ = 172, C₁₃ = 137, C₃₃ = 331, C₄₄ = 79.6, C₆₆ = 102, C₁₆ = 25.0.", "A polycrystal, by Hill's mean: bulk modulus 227 GPa, shear modulus 97.5 GPa, Young's modulus 256 GPa, Poisson's ratio 0.31."]}, "run_times": {"this_calculation": ["The learned potential PET-OMat, finite-difference Hessian to precondition DFT's relaxation, 5 runs (12 atoms): 8 to 10 s each on 4 vCPUs (AMD EPYC), summing to 47 s.", "VASP, rev-vdW-DF2 relaxation in a fixed cell for the elastic constants, 5 runs (12 atoms, 144 k-points): from 1.9 min (2 steps) to 6.4 min (3 steps) on 16 vCPUs, summing to 22 min.", "Together these used 5.9 vCPU-hours."]}}